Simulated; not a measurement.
{"formula": "Sr3Zn11", "space_group": "Immm", "property": "plasma frequency and Fermi velocity", "method": {"name": "r²SCAN", "program": "The DFT code and BoltzTraP2 26.3.1", "known_error": "In our tests on 28 metals, its plasma frequencies missed the measured ones by 13% in the median and were mostly too high, most of all in the magnets Fe and FeSn, at 1.7 and 2.6 times the measured."}, "notes": ["BoltzTraP2 interpolated the bands from 2349 irreducible k-points. The sums over the Fermi surface are at 300 K, without spin–orbit coupling. The plasma frequency is Drude's, unscreened. All electrons are taken to have one mean free path λ, which isn't calculated. Correlations that make electrons heavier are left out."], "values": {"plasma_frequency_eV": 4.05, "rms_fermi_velocity_1e5_m_per_s": 5.62, "resistivity_times_mean_free_path_1e-16_ohm_m2": 18.2, "lowest_plasma_frequency_eV": 3.63, "highest_plasma_frequency_eV": 4.56, "resistivity_times_mean_free_path_along_best_axis_1e-16_ohm_m2": 14.1, "resistivity_times_mean_free_path_along_worst_axis_1e-16_ohm_m2": 23.4}, "structure": {"cell": {"a": 4.445, "b": 9.289, "c": 13.396}, "sites": [["Sr", "2a", 0, 0, 0], ["Sr", "4i", 0, 0, 0.2972], ["Zn", "2d", 0.5, 0, 0.5], ["Zn", "4h", 0, 0.1924, 0.5], ["Zn", "8l", 0, 0.2868, 0.1271], ["Zn", "8l", 0, 0.352, 0.3377]], "relaxed_in": "r²SCAN", "starting_structure": "a calculated one from the Alexandria database"}, "ground_state": {"method": "r²SCAN", "program": "dft", "energy_above_hull_meV_per_atom": 42, "magnetic_order": "none"}, "notes_on_the_results": {"notes": ["The plasma frequency is 4.56 eV along a, 3.91 along c and 3.63 along b, with a root mean square of 4.05. On their own k-mesh, these sums have 0.39 states per eV and atom at the Fermi level.", "The resistivity times λ is 14.1 × 10⁻¹⁶ Ω m² along a, 19.6 along c and 23.4 along b, with a harmonic mean of 18.2."]}, "run_times": {"this_property": ["r²SCAN single point with band energies, 10 runs (14 atoms, 189 k-points): from 11 s (bands at 54 k-points) to 79 s (bands at 1,175 k-points) on 16 vCPUs (AMD EPYC), summing to 6.0 min.", "BoltzTraP2, band interpolation and Boltzmann transport, 5 runs (14 atoms): from 6 s (8 bands, 54 irreducible k-points) to 43 s (9 bands, 2,349 irreducible k-points) on 4 vCPUs (AMD EPYC), summing to 76 s.", "Together these used 1.7 vCPU-hours."]}}